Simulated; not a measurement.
{"formula": "K2TiI4Cl2", "space_group": "C2/m", "property": "Bader charges", "method": {"name": "r²SCAN+rVV10, with Bader's analysis of the density", "program": "our DFT code", "known_error": "In our tests on over 100 crystals, our DFT code's and VASP's mean charges of an element differed by 0.01 e in the median, and by about 0.3 e at most, in perchlorates, where our DFT code's match a calculation with all the electrons."}, "notes": ["A Bader charge is not an oxidation state: in a salt it's usually smaller, and in an alloy it also counts how the atoms share the space.", "Our own script averages the atoms' charges, and gives any maximum of the density on a bond between two like atoms of a non-metal or metalloid to those atoms.", "The values leave out spin–orbit coupling."], "caution": "The crystal's structure or ground state is in some doubt; see the notes after the results.", "values": {"mean_charges_e": {"K": 0.86, "Ti": 1.88, "I": -0.57, "Cl": -0.66}, "mean_basin_volumes_Å3": {"K": 23.0, "Ti": 9.6, "I": 47.1, "Cl": 31.2}}, "structure": {"cell": {"a": 12.546, "b": 7.947, "c": 7.939, "beta": 129.29}, "sites": [["K", "4i", 0.2496, 0, 0.7935], ["Ti", "2a", 0, 0, 0], ["I", "8j", 0.031, 0.2466, 0.276], ["Cl", "4i", 0.2345, 0, 0.1891]], "relaxed_in": "r²SCAN+rVV10", "starting_structure": "a calculated one from the Alexandria database"}, "ground_state": {"method": "r²SCAN+rVV10", "program": "our DFT code", "energy_above_hull_meV_per_atom": 4, "magnetic_order": "none"}, "notes_on_the_results": {"notes": ["The remaining notes are on the crystal's structure and ground state.", "At its size, the gap in r²SCAN+rVV10 is typically 20 to 40% too narrow, by our tests, and can be under half the real one."]}, "run_times": {"this_property": ["Our DFT code, r²SCAN+rVV10 single point with Bader charges (9 atoms, 5×5×5 k-mesh): 47 s on 4 vCPUs (Intel Xeon)."]}}